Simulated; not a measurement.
{"material": "Nb₃Ga₂ on CdTe(110)", "family": "metallic compounds on III–V and II–VI semiconductors", "design": {"semiconductor": "CdTe", "face": "(110)", "contact": "Nb3Ga2"}, "name": "Nb₃Ga₂ on CdTe(110)", "semiconductor": "CdTe", "semiconductor_face": "(110)", "contact": "Nb3Ga2", "contact_structure": "relaxed from COD 1523839", "contact_space_group": "P4/mbm", "spin": "none, so any magnetic order is left out", "terminating_element": null, "segregated_element": null, "method": "Periodic cells of alternating semiconductor and contact, each with two interfaces and its own orientation of the contact, which takes the strain. The learned potential PET-MAD chose each cell's endings and arrangement. Our DFT code then relaxed all but the semiconductor's middle in r²SCAN (PAW, 480 eV). A barrier joins r²SCAN's Fermi level to the bulk's HSE06 band edges through the electrostatic potential in that middle, with spin–orbit coupling in the valence edge. It and the interface energy are means of the cell's two interfaces. The interface energy is against the bulk semiconductor and the strained contact, whose strain energy is the learned potential's, at the chemical potentials given, and against the pure element for any added atoms. A relaxation has settled once its forces are under 0.12 eV/Å and the next step promises under 0.03 eV, or once they are under 0.35 eV/Å and two steps have gained under 0.03 eV.", "check_against_measurements": {"summary": "This method failed its comparison with measurements on such contacts. Against 47 published barriers of cleanly laid contacts on III–V crystals, nearly all pure metals and two on an antimony-covered face, it was 0.30 eV off (root mean square), and 0.19 eV too low on average. The difference between two contacts on one crystal was 0.22 eV off, which is worse than the 0.17 eV of predicting none, though the difference between two semiconductors under one metal did beat that. These compounds, the ordered alloys and interface energies are unchecked. So these values are this method's, and aren't known to be a real contact's.", "properties": {}}, "notes": ["every interface is clean and at 0 K; the search lets the outer 3 to 4 Å of each crystal mix, which for a reactive metal can take up most or all of the contact, as that may be only 11 Å thick", "the search is short and can miss the lowest arrangement, and the barriers have no image lowering or band bending", "the k-mesh is shifted to leave out the zone's centre, so states at a band's very edge aren't sampled; a negative barrier means that the Fermi level lies in the band, and its size is rough", "VASP supplied the band edges' small steps from the k-mesh to the true extrema, and the spin–orbit shift", "the comparison with measurements above has no II–VI crystal; in a separate one, electron barriers on ZnS, ZnTe and CdTe were nearly 0.4 eV too low"], "caution": "Some of these results are doubtful; see the notes after them.", "electron_barrier_eV": -0.07, "hole_barrier_eV": 1.31, "hse06_band_gap_eV": 1.24, "interface_energy_J_per_m2": 1.19, "values_are": "means over the cells", "cells_without_a_result": 0, "barrier_standard_error_eV": 0.1, "barrier_standard_error_is": "from the 0.14 eV by which such a contact's cells usually scatter", "chemical_potentials_against_the_elements_eV": {"Cd": -0.57, "Te": -0.57, "Nb": -0.37, "Ga": -0.56}, "cells": [{"contact_face": "(001)", "contact_strains_percent": [0.8, -5.0], "area_angstrom2": 91.3, "formula": "Cd36Ga32Nb56Te40", "electron_barrier_eV": -0.03, "hole_barrier_eV": 1.27, "interface_energy_J_per_m2": 1.05, "rough_electron_barriers_at_the_semiconductors_upper_and_lower_faces_from_the_field_in_its_middle_eV": [0.03, -0.08], "k_mesh": [4, 2, 1], "largest_force_eV_per_angstrom": 0.072, "relaxation_settled": true, "thickest_mixed_layer_angstrom": 0.0, "contact_atoms": 88, "contact_atoms_over_3.6_angstrom_from_the_semiconductors": 65, "structure_from_the_learned_potential": {"lattice_angstrom": [[0.0, 6.561, 0.0], [-13.917, 0.0, 0.0], [-2.708, -2.566, 44.93]], "species": ["Ga", "Ga", "Ga", "Ga", "Ga", "Nb", "Ga", "Ga", "Nb", "Nb", "Ga", "Nb", "Nb", "Nb", "Nb", "Nb", "Nb", "Nb", "Nb", "Nb", "Te", "Cd", "Cd", "Te", "Te", "Te", "Te", "Cd", "Te", "Te", "Te", "Cd", "Cd", "Cd", "Cd", "Te", "Te", "Cd", "Te", "Cd", "Te", "Te", "Te", "Cd", "Cd", "Cd", "Te", "Te", "Te", "Cd", "Cd", "Cd", "Te", "Te", "Te", "Cd", "Cd", "Cd", "Te", "Te", "Te", "Cd", "Cd", "Cd", "Te", "Te", "Te", "Cd", "Cd", "Cd", "Te", "Te", "Te", "Cd", "Cd", "Cd", "Te", "Te", "Te", "Cd", "Cd", "Cd", "Cd", "Cd", "Cd", "Te", "Te", "Te", "Cd", "Te", "Te", "Te", "Cd", "Cd", "Te", "Te", "Nb", "Nb", "Nb", "Nb", "Nb", "Nb", "Nb", "Nb", "Ga", "Nb", "Nb", "Nb", "Ga", "Ga", "Ga", "Ga", "Nb", "Ga", "Ga", "Ga", "Nb", "Nb", "Nb", "Nb", "Nb", "Nb", "Nb", "Nb", "Nb", "Nb", "Nb", "Nb", "Ga", "Ga", "Ga", "Ga", "Ga", "Ga", "Ga", "Ga", "Nb", "Nb", "Nb", "Nb", "Nb", "Nb", "Nb", "Nb", "Nb", "Nb", "Nb", "Nb", "Ga", "Ga", "Ga", "Ga", "Ga", "Ga", "Ga", "Ga", "Nb", "Nb", "Nb", "Nb", "Nb", "Nb", "Nb", "Nb"], "cartesian_positions_angstrom": [[-2.143, 6.29, -18.372], [-10.721, 2.986, -18.371], [-12.543, 4.607, -18.345], [-9.051, 6.344, -18.33], [-0.317, 1.362, -18.337], [-1.217, 3.831, -18.321], [-3.792, 3.029, -18.318], [-7.279, 1.44, -18.309], [-11.655, 0.532, -18.32], [-4.706, 0.568, -18.292], [-5.594, 4.641, -18.263], [-8.177, 3.871, -18.274], [-10.451, 4.954, -16.658], [-0.119, 5.916, -16.645], [-6.972, 6.079, -16.59], [-2.377, 1.681, -16.6], [-12.72, 2.625, -16.596], [-3.503, 5.005, -16.532], [-5.803, 2.622, -16.474], [-9.418, 1.69, -16.468], [-11.814, 0.31, -15.245], [-8.096, 4.08, -15.047], [-0.854, 3.658, -14.963], [-2.0, 6.374, -14.534], [-10.912, 3.329, -14.468], [-3.755, 2.869, -14.465], [-7.407, 1.314, -14.401], [-5.435, 5.447, -14.242], [-13.884, 4.86, -11.823], [-9.189, 5.197, -11.743], [-4.756, 5.122, -11.5], [-2.415, 3.54, -11.408], [-11.444, 3.58, -11.303], [-7.069, 3.623, -10.985], [-13.914, 6.447, -9.462], [-2.266, 1.655, -9.332], [-11.621, 1.607, -9.326], [-9.32, 6.519, -9.258], [-7.017, 1.636, -9.102], [-4.625, 0.166, -9.135], [0.011, 4.963, -7.022], [-9.331, 4.904, -6.95], [-4.597, 4.918, -6.964], [-11.649, 3.234, -6.969], [-6.965, 3.377, -6.844], [-2.254, 3.271, -6.949], [-11.598, 1.64, -4.639], [-6.959, 1.64, -4.639], [-2.32, 1.64, -4.639], [-9.278, 0.0, -4.639], [-4.639, 0.0, -4.639], [0.0, 0.0, -4.639], [-9.278, 4.92, -2.32], [-4.639, 4.92, -2.32], [0.0, 4.92, -2.32], [-6.959, 3.28, -2.32], [-2.32, 3.28, -2.32], [-11.598, 3.28, -2.32], [-6.959, 1.64, 0.0], [-2.32, 1.64, 0.0], [-11.598, 1.64, 0.0], [-4.639, 0.0, 0.0], [0.0, 0.0, 0.0], [-9.278, 0.0, 0.0], [-4.639, 4.92, 2.32], [0.0, 4.92, 2.32], [-9.278, 4.92, 2.32], [-2.32, 3.28, 2.32], [-11.598, 3.28, 2.32], [-6.959, 3.28, 2.32], [-2.32, 1.64, 4.639], [-11.598, 1.64, 4.639], [-6.959, 1.64, 4.639], [0.0, 0.0, 4.639], [-9.278, 0.0, 4.639], [-4.639, 0.0, 4.639], [-0.017, 5.008, 7.041], [-9.259, 4.818, 6.88], [-4.647, 4.869, 6.94], [-11.642, 3.323, 6.893], [-6.94, 3.202, 7.002], [-2.307, 3.275, 6.946], [-13.898, 0.561, 8.93], [-4.376, 0.044, 9.1], [-9.5, -0.024, 9.022], [-6.961, 1.341, 9.168], [-11.451, 1.919, 9.358], [-2.38, 1.95, 9.447], [-7.724, 1.711, 11.801], [-3.492, 5.318, 11.898], [-10.346, 5.202, 11.888], [-13.691, 0.756, 12.034], [-3.954, 1.566, 12.51], [-10.78, 1.515, 12.492], [-0.396, 4.25, 12.76], [-7.094, 4.565, 12.783], [-1.631, -0.001, 14.01], [-12.135, 5.712, 14.003], [-8.55, 0.088, 14.039], [-9.583, 3.496, 14.046], [-2.762, 3.499, 14.137], [-5.049, 5.838, 14.165], [-13.127, 2.324, 14.21], [-6.184, 2.345, 14.236], [-1.361, 2.022, 15.806], [-10.898, 1.275, 15.806], [-7.402, 4.535, 15.833], [-0.45, 4.504, 15.83], [-9.986, 5.399, 15.825], [-11.737, 3.759, 15.827], [-8.327, 2.068, 15.851], [-4.806, 3.784, 15.881], [-3.939, 1.297, 15.878], [-3.01, 5.402, 15.916], [-13.476, 0.391, 15.902], [-6.537, 0.436, 15.951], [-5.072, 5.752, 17.697], [-12.02, 5.732, 17.666], [-2.746, 3.338, 17.654], [-9.728, 3.367, 17.642], [-1.597, 0.081, 17.688], [-8.599, 0.08, 17.669], [-6.258, 2.49, 17.661], [-13.198, 2.459, 17.629], [-3.917, 1.265, 19.448], [-10.877, 1.266, 19.429], [-0.435, 4.548, 19.436], [-7.398, 4.558, 19.437], [-4.817, 3.734, 19.445], [-11.782, 3.73, 19.434], [-6.509, 0.474, 19.443], [-13.448, 0.461, 19.44], [-3.014, 5.348, 19.452], [-9.98, 5.351, 19.454], [-1.333, 2.079, 19.45], [-8.311, 2.091, 19.435], [-5.078, 5.749, 21.231], [-12.032, 5.743, 21.231], [-2.765, 3.34, 21.239], [-9.726, 3.351, 21.233], [-1.587, 0.064, 21.236], [-8.557, 0.079, 21.231], [-6.254, 2.477, 21.231], [-13.196, 2.469, 21.235], [-3.921, 1.264, 23.019], [-10.876, 1.271, 23.027], [-0.434, 4.545, 23.02], [-7.398, 4.556, 23.025], [-4.828, 3.735, 23.027], [-11.769, 3.741, 23.027], [-6.505, 0.468, 23.015], [-13.451, 0.46, 23.022], [-3.022, 5.349, 23.022], [-9.967, 5.362, 23.022], [-1.337, 2.073, 23.029], [-8.311, 2.089, 23.025], [-5.089, 5.754, 24.797], [-12.009, 5.751, 24.784], [-2.771, 3.333, 24.804], [-9.706, 3.373, 24.836], [-1.591, 0.052, 24.792], [-8.562, 0.102, 24.812], [-6.272, 2.457, 24.8], [-13.184, 2.47, 24.81]]}, "structure_relaxed_in_r2scan": {"lattice_angstrom": [[0.0, 6.561, 0.0], [-13.917, 0.0, 0.0], [-2.716, -2.561, 44.91]], "species": ["Ga", "Ga", "Ga", "Ga", "Ga", "Nb", "Ga", "Ga", "Nb", "Nb", "Ga", "Nb", "Nb", "Nb", "Nb", "Nb", "Nb", "Nb", "Nb", "Nb", "Te", "Cd", "Cd", "Te", "Te", "Te", "Te", "Cd", "Te", "Te", "Te", "Cd", "Cd", "Cd", "Cd", "Te", "Te", "Cd", "Te", "Cd", "Te", "Te", "Te", "Cd", "Cd", "Cd", "Te", "Te", "Te", "Cd", "Cd", "Cd", "Te", "Te", "Te", "Cd", "Cd", "Cd", "Te", "Te", "Te", "Cd", "Cd", "Cd", "Te", "Te", "Te", "Cd", "Cd", "Cd", "Te", "Te", "Te", "Cd", "Cd", "Cd", "Te", "Te", "Te", "Cd", "Cd", "Cd", "Cd", "Cd", "Cd", "Te", "Te", "Te", "Cd", "Te", "Te", "Te", "Cd", "Cd", "Te", "Te", "Nb", "Nb", "Nb", "Nb", "Nb", "Nb", "Nb", "Nb", "Ga", "Nb", "Nb", "Nb", "Ga", "Ga", "Ga", "Ga", "Nb", "Ga", "Ga", "Ga", "Nb", "Nb", "Nb", "Nb", "Nb", "Nb", "Nb", "Nb", "Nb", "Nb", "Nb", "Nb", "Ga", "Ga", "Ga", "Ga", "Ga", "Ga", "Ga", "Ga", "Nb", "Nb", "Nb", "Nb", "Nb", "Nb", "Nb", "Nb", "Nb", "Nb", "Nb", "Nb", "Ga", "Ga", "Ga", "Ga", "Ga", "Ga", "Ga", "Ga", "Nb", "Nb", "Nb", "Nb", "Nb", "Nb", "Nb", "Nb"], "cartesian_positions_angstrom": [[-2.136, 6.287, -18.386], [-10.726, 2.981, -18.399], [-12.55, 4.604, -18.355], [-9.043, 6.351, -18.296], [-0.329, 1.361, -18.341], [-1.223, 3.823, -18.329], [-3.803, 3.018, -18.338], [-7.288, 1.45, -18.308], [-11.654, 0.525, -18.322], [-4.708, 0.56, -18.271], [-5.585, 4.638, -18.277], [-8.175, 3.88, -18.278], [-10.467, 4.927, -16.667], [-0.101, 5.913, -16.656], [-6.932, 6.085, -16.6], [-2.407, 1.67, -16.611], [-12.71, 2.605, -16.621], [-3.48, 4.988, -16.555], [-5.805, 2.63, -16.476], [-9.434, 1.728, -16.473], [-11.805, 0.299, -15.227], [-8.085, 4.101, -15.053], [-0.872, 3.639, -15.024], [-1.972, 6.369, -14.56], [-10.932, 3.332, -14.474], [-3.756, 2.836, -14.475], [-7.449, 1.289, -14.42], [-5.395, 5.455, -14.313], [-13.87, 4.895, -11.809], [-9.196, 5.203, -11.705], [-4.738, 5.122, -11.512], [-2.388, 3.576, -11.405], [-11.448, 3.588, -11.321], [-7.051, 3.653, -10.984], [-13.914, 6.44, -9.461], [-2.264, 1.658, -9.329], [-11.62, 1.613, -9.318], [-9.316, 6.528, -9.253], [-7.008, 1.642, -9.11], [-4.625, 0.151, -9.167], [0.009, 4.96, -6.998], [-9.326, 4.909, -6.931], [-4.598, 4.928, -6.955], [-11.647, 3.239, -6.985], [-6.961, 3.373, -6.868], [-2.263, 3.269, -6.971], [-11.598, 1.64, -4.639], [-6.959, 1.64, -4.639], [-2.32, 1.64, -4.639], [-9.278, 0.0, -4.639], [-4.639, 0.0, -4.639], [0.0, 0.0, -4.639], [-9.278, 4.92, -2.32], [-4.639, 4.92, -2.32], [0.0, 4.92, -2.32], [-6.959, 3.28, -2.32], [-2.32, 3.28, -2.32], [-11.598, 3.28, -2.32], [-6.959, 1.64, 0.0], [-2.32, 1.64, 0.0], [-11.598, 1.64, 0.0], [-4.639, 0.0, 0.0], [0.0, 0.0, 0.0], [-9.278, 0.0, 0.0], [-4.639, 4.92, 2.32], [0.0, 4.92, 2.32], [-9.278, 4.92, 2.32], [-2.32, 3.28, 2.32], [-11.598, 3.28, 2.32], [-6.959, 3.28, 2.32], [-2.32, 1.64, 4.639], [-11.598, 1.64, 4.639], [-6.959, 1.64, 4.639], [0.0, 0.0, 4.639], [-9.278, 0.0, 4.639], [-4.639, 0.0, 4.639], [-0.012, 4.997, 7.028], [-9.254, 4.825, 6.876], [-4.646, 4.879, 6.943], [-11.632, 3.321, 6.915], [-6.937, 3.199, 7.027], [-2.318, 3.27, 6.975], [-13.882, 0.528, 8.968], [-4.394, 0.03, 9.166], [-9.475, -0.033, 9.067], [-6.958, 1.336, 9.176], [-11.446, 1.901, 9.331], [-2.365, 1.92, 9.426], [-7.667, 1.653, 11.859], [-3.504, 5.315, 11.933], [-10.356, 5.165, 11.908], [-13.68, 0.77, 12.044], [-3.968, 1.552, 12.519], [-10.736, 1.521, 12.497], [-0.383, 4.254, 12.745], [-7.089, 4.534, 12.73], [-1.622, 0.015, 14.031], [-12.138, 5.739, 14.018], [-8.565, 0.075, 14.068], [-9.57, 3.503, 14.076], [-2.743, 3.487, 14.161], [-5.081, 5.846, 14.16], [-13.124, 2.32, 14.207], [-6.164, 2.366, 14.249], [-1.357, 2.033, 15.825], [-10.894, 1.282, 15.8], [-7.408, 4.539, 15.833], [-0.45, 4.517, 15.812], [-10.006, 5.399, 15.849], [-11.745, 3.763, 15.818], [-8.325, 2.07, 15.853], [-4.804, 3.794, 15.888], [-3.942, 1.308, 15.874], [-3.018, 5.408, 15.916], [-13.478, 0.406, 15.922], [-6.546, 0.439, 15.958], [-5.077, 5.765, 17.693], [-12.046, 5.729, 17.668], [-2.742, 3.349, 17.659], [-9.72, 3.371, 17.642], [-1.613, 0.082, 17.683], [-8.613, 0.089, 17.663], [-6.251, 2.494, 17.661], [-13.194, 2.477, 17.631], [-3.918, 1.272, 19.441], [-10.879, 1.274, 19.416], [-0.433, 4.557, 19.421], [-7.406, 4.564, 19.418], [-4.819, 3.742, 19.447], [-11.777, 3.735, 19.437], [-6.518, 0.476, 19.444], [-13.456, 0.468, 19.436], [-3.021, 5.354, 19.459], [-9.99, 5.36, 19.448], [-1.332, 2.088, 19.448], [-8.306, 2.096, 19.438], [-5.092, 5.762, 21.222], [-12.043, 5.757, 21.225], [-2.763, 3.339, 21.236], [-9.716, 3.358, 21.223], [-1.598, 0.067, 21.224], [-8.579, 0.079, 21.224], [-6.241, 2.478, 21.227], [-13.186, 2.475, 21.224], [-3.925, 1.272, 23.012], [-10.874, 1.276, 23.018], [-0.437, 4.551, 23.022], [-7.406, 4.557, 23.02], [-4.829, 3.742, 23.012], [-11.766, 3.743, 23.007], [-6.516, 0.466, 23.004], [-13.455, 0.463, 23.009], [-3.029, 5.355, 22.996], [-9.977, 5.367, 23.01], [-1.329, 2.077, 23.015], [-8.308, 2.092, 23.01], [-5.089, 5.759, 24.779], [-12.024, 5.747, 24.77], [-2.761, 3.336, 24.776], [-9.702, 3.377, 24.821], [-1.61, 0.047, 24.77], [-8.578, 0.094, 24.798], [-6.271, 2.463, 24.784], [-13.171, 2.483, 24.804]]}}, {"contact_face": "(100)", "contact_strains_percent": [-0.9, -5.0], "area_angstrom2": 91.3, "formula": "Cd33Ga40Nb56Te37", "electron_barrier_eV": -0.11, "hole_barrier_eV": 1.35, "interface_energy_J_per_m2": 1.32, "k_mesh": [4, 2, 1], "largest_force_eV_per_angstrom": 0.089, "relaxation_settled": true, "thickest_mixed_layer_angstrom": 0.0, "contact_atoms": 96, "contact_atoms_over_3.6_angstrom_from_the_semiconductors": 64, "structure_from_the_learned_potential": {"lattice_angstrom": [[0.0, 6.561, 0.0], [-13.917, 0.0, 0.0], [5.79, -3.268, 42.615]], "species": ["Nb", "Nb", "Nb", "Nb", "Ga", "Ga", "Ga", "Ga", "Nb", "Nb", "Nb", "Nb", "Nb", "Nb", "Nb", "Nb", "Ga", "Ga", "Ga", "Ga", "Te", "Cd", "Cd", "Cd", "Te", "Te", "Te", "Te", "Te", "Te", "Te", "Cd", "Cd", "Cd", "Te", "Te", "Te", "Cd", "Cd", "Cd", "Te", "Te", "Te", "Cd", "Cd", "Cd", "Te", "Te", "Te", "Cd", "Cd", "Cd", "Te", "Te", "Te", "Cd", "Cd", "Cd", "Te", "Te", "Te", "Cd", "Cd", "Cd", "Te", "Te", "Te", "Cd", "Cd", "Cd", "Te", "Te", "Te", "Cd", "Cd", "Cd", "Cd", "Cd", "Cd", "Te", "Te", "Te", "Te", "Te", "Te", "Te", "Cd", "Cd", "Cd", "Te", "Ga", "Ga", "Ga", "Ga", "Nb", "Nb", "Nb", "Nb", "Nb", "Nb", "Nb", "Nb", "Ga", "Ga", "Ga", "Ga", "Nb", "Nb", "Nb", "Nb", "Ga", "Ga", "Ga", "Ga", "Nb", "Nb", "Nb", "Nb", "Nb", "Nb", "Nb", "Nb", "Ga", "Ga", "Ga", "Ga", "Nb", "Nb", "Nb", "Nb", "Ga", "Ga", "Ga", "Ga", "Nb", "Nb", "Nb", "Nb", "Nb", "Nb", "Nb", "Nb", "Ga", "Ga", "Ga", "Ga", "Nb", "Nb", "Nb", "Nb", "Ga", "Ga", "Ga", "Ga", "Nb", "Nb", "Nb", "Nb", "Nb", "Nb", "Nb", "Nb", "Ga", "Ga", "Ga", "Ga"], "cartesian_positions_angstrom": [[-11.016, 5.902, -15.991], [-7.544, 5.902, -15.991], [-0.582, 5.906, -15.95], [-4.061, 5.906, -15.95], [-7.499, 3.374, -15.085], [-11.058, 3.374, -15.084], [-0.572, 3.376, -15.006], [-4.065, 3.376, -15.006], [-9.279, 1.41, -15.044], [-12.762, 1.359, -14.936], [-5.797, 1.361, -14.933], [-2.32, 1.369, -14.905], [-12.724, 4.817, -13.756], [-5.828, 4.813, -13.757], [-2.318, 4.819, -13.744], [-9.277, 4.629, -13.719], [-7.614, 0.256, -13.376], [-10.943, 0.259, -13.375], [-0.555, 0.292, -13.267], [-4.087, 0.29, -13.268], [-9.284, 2.138, -12.239], [-2.323, 2.212, -12.088], [-12.599, 2.236, -12.068], [-5.968, 2.239, -12.067], [-4.089, 4.799, -11.508], [-0.541, 4.797, -11.507], [-10.998, 5.041, -11.482], [-7.551, 5.037, -11.482], [-2.316, 1.663, -9.3], [-11.773, 1.709, -9.306], [-6.78, 1.701, -9.302], [-4.56, -0.013, -9.095], [-0.066, -0.014, -9.095], [-9.278, 0.274, -9.238], [-0.013, 4.859, -6.897], [-9.279, 4.971, -7.055], [-4.624, 4.858, -6.897], [-11.578, 3.298, -6.93], [-6.976, 3.299, -6.931], [-2.317, 3.257, -6.923], [-11.598, 1.64, -4.639], [-6.959, 1.64, -4.639], [-2.32, 1.64, -4.639], [-9.278, 0.0, -4.639], [-4.639, 0.0, -4.639], [0.0, 0.0, -4.639], [-9.278, 4.92, -2.32], [-4.639, 4.92, -2.32], [0.0, 4.92, -2.32], [-6.959, 3.28, -2.32], [-2.32, 3.28, -2.32], [-11.598, 3.28, -2.32], [-6.959, 1.64, 0.0], [-2.32, 1.64, 0.0], [-11.598, 1.64, 0.0], [-4.639, 0.0, 0.0], [0.0, 0.0, 0.0], [-9.278, 0.0, 0.0], [-4.639, 4.92, 2.32], [0.0, 4.92, 2.32], [-9.278, 4.92, 2.32], [-2.32, 3.28, 2.32], [-11.598, 3.28, 2.32], [-6.959, 3.28, 2.32], [-2.32, 1.64, 4.639], [-11.598, 1.64, 4.639], [-6.959, 1.64, 4.639], [0.0, 0.0, 4.639], [-9.278, 0.0, 4.639], [-4.639, 0.0, 4.639], [-0.005, 4.969, 7.051], [-9.266, 4.862, 6.898], [-4.656, 4.859, 6.897], [-11.617, 3.302, 6.93], [-6.961, 3.259, 6.923], [-2.305, 3.296, 6.934], [-13.913, 0.281, 9.222], [-4.71, -0.011, 9.093], [-9.201, -0.009, 9.096], [-11.42, 1.706, 9.298], [-2.494, 1.704, 9.303], [-6.956, 1.668, 9.296], [-12.205, 5.047, 11.484], [-1.731, 5.045, 11.487], [-5.192, 4.813, 11.51], [-8.743, 4.809, 11.511], [-3.33, 2.251, 12.068], [-10.611, 2.248, 12.068], [-6.969, 2.224, 12.088], [-0.011, 2.15, 12.236], [-5.203, 0.305, 13.269], [-8.736, 0.305, 13.269], [-1.681, 0.271, 13.376], [-12.261, 0.268, 13.377], [-0.01, 4.642, 13.721], [-6.968, 4.831, 13.744], [-10.48, 4.824, 13.757], [-3.458, 4.825, 13.759], [-6.97, 1.378, 14.905], [-10.446, 1.37, 14.936], [-3.496, 1.37, 14.938], [-0.012, 1.419, 15.043], [-8.715, 3.388, 15.007], [-5.223, 3.389, 15.009], [-1.789, 3.384, 15.085], [-12.149, 3.384, 15.086], [-8.71, 5.919, 15.954], [-5.232, 5.919, 15.954], [-1.749, 5.913, 15.995], [-12.193, 5.914, 15.995], [-8.708, 1.843, 16.925], [-12.156, 1.837, 16.973], [-1.784, 1.837, 16.974], [-5.234, 1.843, 16.926], [-6.97, 3.848, 17.15], [-10.435, 3.855, 17.187], [-0.011, 3.832, 17.194], [-3.505, 3.855, 17.188], [-6.972, 0.577, 18.374], [-10.433, 0.562, 18.392], [-0.011, 0.568, 18.383], [-3.51, 0.561, 18.392], [-8.692, 5.117, 18.615], [-12.186, 5.114, 18.627], [-1.753, 5.115, 18.627], [-5.25, 5.117, 18.616], [-8.706, 2.639, 19.54], [-12.182, 2.639, 19.557], [-1.757, 2.641, 19.556], [-5.238, 2.64, 19.54], [-8.701, 0.159, 20.452], [-12.186, 0.158, 20.455], [-1.749, 0.161, 20.452], [-5.241, 0.162, 20.45], [-6.972, 4.696, 20.705], [-10.443, 4.704, 20.7], [-0.009, 4.702, 20.708], [-3.497, 4.704, 20.702], [-6.976, 1.424, 21.916], [-10.446, 1.416, 21.912], [-0.004, 1.424, 21.914], [-3.492, 1.422, 21.908], [-8.717, 3.439, 22.165], [-12.177, 3.442, 22.167], [-1.752, 3.442, 22.165], [-5.231, 3.438, 22.163], [-8.714, 5.921, 23.076], [-12.182, 5.922, 23.078], [-1.746, 5.922, 23.06], [-5.237, 5.921, 23.059], [-8.727, 1.836, 24.002], [-12.169, 1.837, 24.001], [-1.748, 1.834, 23.989], [-5.232, 1.834, 23.99], [-6.987, 3.842, 24.225], [-10.447, 3.858, 24.245], [0.008, 3.841, 24.225], [-3.49, 3.848, 24.235], [-6.984, 0.575, 25.429], [-10.45, 0.568, 25.467], [0.003, 0.576, 25.429], [-3.491, 0.552, 25.422], [-8.711, 5.124, 25.692], [-12.187, 5.123, 25.693], [-1.717, 5.118, 25.644], [-5.263, 5.118, 25.644]]}, "structure_relaxed_in_r2scan": {"lattice_angstrom": [[0.0, 6.561, 0.0], [-13.917, 0.0, 0.0], [5.786, -3.296, 42.648]], "species": ["Nb", "Nb", "Nb", "Nb", "Ga", "Ga", "Ga", "Ga", "Nb", "Nb", "Nb", "Nb", "Nb", "Nb", "Nb", "Nb", "Ga", "Ga", "Ga", "Ga", "Te", "Cd", "Cd", "Cd", "Te", "Te", "Te", "Te", "Te", "Te", "Te", "Cd", "Cd", "Cd", "Te", "Te", "Te", "Cd", "Cd", "Cd", "Te", "Te", "Te", "Cd", "Cd", "Cd", "Te", "Te", "Te", "Cd", "Cd", "Cd", "Te", "Te", "Te", "Cd", "Cd", "Cd", "Te", "Te", "Te", "Cd", "Cd", "Cd", "Te", "Te", "Te", "Cd", "Cd", "Cd", "Te", "Te", "Te", "Cd", "Cd", "Cd", "Cd", "Cd", "Cd", "Te", "Te", "Te", "Te", "Te", "Te", "Te", "Cd", "Cd", "Cd", "Te", "Ga", "Ga", "Ga", "Ga", "Nb", "Nb", "Nb", "Nb", "Nb", "Nb", "Nb", "Nb", "Ga", "Ga", "Ga", "Ga", "Nb", "Nb", "Nb", "Nb", "Ga", "Ga", "Ga", "Ga", "Nb", "Nb", "Nb", "Nb", "Nb", "Nb", "Nb", "Nb", "Ga", "Ga", "Ga", "Ga", "Nb", "Nb", "Nb", "Nb", "Ga", "Ga", "Ga", "Ga", "Nb", "Nb", "Nb", "Nb", "Nb", "Nb", "Nb", "Nb", "Ga", "Ga", "Ga", "Ga", "Nb", "Nb", "Nb", "Nb", "Ga", "Ga", "Ga", "Ga", "Nb", "Nb", "Nb", "Nb", "Nb", "Nb", "Nb", "Nb", "Ga", "Ga", "Ga", "Ga"], "cartesian_positions_angstrom": [[-11.01, 5.939, -16.008], [-7.542, 5.939, -16.01], [-0.585, 5.935, -15.995], [-4.051, 5.935, -15.996], [-7.479, 3.4, -15.091], [-11.074, 3.399, -15.089], [-0.56, 3.402, -14.989], [-4.074, 3.403, -14.99], [-9.276, 1.43, -15.052], [-12.767, 1.352, -14.96], [-5.785, 1.353, -14.96], [-2.317, 1.381, -14.92], [-12.713, 4.853, -13.736], [-5.839, 4.852, -13.737], [-2.317, 4.838, -13.732], [-9.276, 4.643, -13.731], [-7.601, 0.3, -13.372], [-10.95, 0.302, -13.37], [-0.561, 0.306, -13.285], [-4.074, 0.305, -13.286], [-9.276, 2.168, -12.267], [-2.318, 2.205, -12.122], [-12.666, 2.225, -12.108], [-5.886, 2.223, -12.108], [-4.091, 4.755, -11.487], [-0.544, 4.756, -11.486], [-11.011, 5.036, -11.497], [-7.54, 5.033, -11.498], [-2.316, 1.636, -9.277], [-11.772, 1.673, -9.286], [-6.777, 1.671, -9.285], [-4.558, -0.038, -9.113], [-0.073, -0.038, -9.112], [-9.275, 0.274, -9.257], [-0.012, 4.853, -6.876], [-9.276, 4.964, -7.042], [-4.624, 4.853, -6.877], [-11.577, 3.287, -6.966], [-6.976, 3.287, -6.967], [-2.318, 3.247, -6.954], [-11.598, 1.64, -4.639], [-6.959, 1.64, -4.639], [-2.32, 1.64, -4.639], [-9.278, 0.0, -4.639], [-4.639, 0.0, -4.639], [0.0, 0.0, -4.639], [-9.278, 4.92, -2.32], [-4.639, 4.92, -2.32], [0.0, 4.92, -2.32], [-6.959, 3.28, -2.32], [-2.32, 3.28, -2.32], [-11.598, 3.28, -2.32], [-6.959, 1.64, 0.0], [-2.32, 1.64, 0.0], [-11.598, 1.64, 0.0], [-4.639, 0.0, 0.0], [0.0, 0.0, 0.0], [-9.278, 0.0, 0.0], [-4.639, 4.92, 2.32], [0.0, 4.92, 2.32], [-9.278, 4.92, 2.32], [-2.32, 3.28, 2.32], [-11.598, 3.28, 2.32], [-6.959, 3.28, 2.32], [-2.32, 1.64, 4.639], [-11.598, 1.64, 4.639], [-6.959, 1.64, 4.639], [0.0, 0.0, 4.639], [-9.278, 0.0, 4.639], [-4.639, 0.0, 4.639], [-0.003, 4.964, 7.04], [-9.267, 4.855, 6.876], [-4.654, 4.853, 6.875], [-11.618, 3.29, 6.962], [-6.962, 3.251, 6.95], [-2.304, 3.287, 6.965], [-13.916, 0.278, 9.248], [-4.718, -0.034, 9.106], [-9.201, -0.032, 9.108], [-11.421, 1.676, 9.28], [-2.498, 1.672, 9.282], [-6.959, 1.641, 9.272], [-12.193, 5.033, 11.487], [-1.746, 5.03, 11.49], [-5.196, 4.761, 11.479], [-8.742, 4.758, 11.478], [-3.401, 2.225, 12.1], [-10.534, 2.226, 12.1], [-6.968, 2.208, 12.117], [-0.008, 2.165, 12.258], [-5.213, 0.303, 13.276], [-8.726, 0.303, 13.274], [-1.687, 0.3, 13.359], [-12.252, 0.299, 13.36], [-0.01, 4.642, 13.722], [-6.97, 4.837, 13.724], [-10.491, 4.85, 13.727], [-3.448, 4.849, 13.729], [-6.969, 1.376, 14.909], [-10.436, 1.348, 14.949], [-3.502, 1.349, 14.949], [-0.011, 1.424, 15.04], [-8.726, 3.397, 14.978], [-5.213, 3.398, 14.98], [-1.807, 3.395, 15.08], [-12.131, 3.394, 15.078], [-8.702, 5.928, 15.983], [-5.236, 5.928, 15.984], [-1.746, 5.932, 15.998], [-12.195, 5.932, 15.997], [-8.702, 1.868, 16.925], [-12.155, 1.857, 16.974], [-1.784, 1.857, 16.976], [-5.237, 1.868, 16.927], [-6.97, 3.877, 17.116], [-10.43, 3.879, 17.162], [-0.01, 3.848, 17.179], [-3.51, 3.879, 17.166], [-6.971, 0.595, 18.363], [-10.427, 0.579, 18.388], [-0.01, 0.581, 18.373], [-3.512, 0.58, 18.388], [-8.689, 5.115, 18.625], [-12.183, 5.117, 18.625], [-1.756, 5.117, 18.627], [-5.252, 5.115, 18.628], [-8.703, 2.641, 19.553], [-12.184, 2.644, 19.565], [-1.755, 2.645, 19.567], [-5.238, 2.642, 19.555], [-8.701, 0.163, 20.456], [-12.186, 0.162, 20.454], [-1.753, 0.165, 20.454], [-5.24, 0.166, 20.456], [-6.973, 4.698, 20.726], [-10.445, 4.704, 20.714], [-0.008, 4.704, 20.72], [-3.495, 4.703, 20.721], [-6.974, 1.423, 21.92], [-10.446, 1.417, 21.909], [-0.007, 1.422, 21.913], [-3.494, 1.423, 21.914], [-8.718, 3.442, 22.178], [-12.179, 3.444, 22.178], [-1.749, 3.443, 22.179], [-5.233, 3.441, 22.179], [-8.716, 5.919, 23.081], [-12.181, 5.92, 23.079], [-1.747, 5.923, 23.067], [-5.235, 5.922, 23.069], [-8.73, 1.831, 24.009], [-12.167, 1.831, 24.007], [-1.746, 1.833, 24.007], [-5.236, 1.833, 24.009], [-6.992, 3.856, 24.245], [-10.448, 3.871, 24.27], [0.011, 3.856, 24.245], [-3.491, 3.857, 24.26], [-6.989, 0.593, 25.472], [-10.448, 0.591, 25.519], [0.008, 0.592, 25.469], [-3.492, 0.562, 25.455], [-8.716, 5.141, 25.71], [-12.181, 5.141, 25.708], [-1.717, 5.13, 25.659], [-5.264, 5.13, 25.66]]}}], "notes_on_the_results": {"notes": ["in cells 1 and 2 the two interfaces together are rich in the semiconductor's anions, as the search could choose among a face's endings and add atoms; a real contact with fewer to draw on could have another barrier", "the chemical potentials given are in the middle of the range that the two crystals allow; the search could add or remove atoms at those, as if from a reservoir, and the interface energy includes what that gained; had the two crystals been their only source, with pure elements left over, the same cells would give about 1.6 J/m², or less if those elements reacted in turn", "at electron barriers under 0.12 eV the Fermi level is inside r²SCAN's own conduction band, whose electrons may hold the barrier up", "the calculated gap is 0.2 to 0.4 eV narrower than the measured one"]}, "run_times": ["structure search with the learned potential PET-MAD, 4 runs (94 to 178 atoms): 626 to 1,236 s each on 16 vCPUs (AMD EPYC).", "r²SCAN relaxation in our DFT code, 2 runs (164 to 166 atoms): 141 to 606 s each on 60 vCPUs (AMD EPYC, Intel Xeon).", "r²SCAN single point in our DFT code (164 atoms): 517 s on 60 vCPUs (AMD EPYC).", "r²SCAN single point in our DFT code (166 atoms): 127 s on 60 vCPUs (AMD EPYC)."]}